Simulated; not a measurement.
{"formula": "NbNiS2", "space_group": "P2_1/c", "property": "electric field gradients and quadrupole couplings", "method": {"name": "r²SCAN+rVV10", "program": "our DFT code", "known_error": "In our tests on 74 crystals, 83 quadrupole couplings of various elements lay typically 10% from the measured ones, and within 25% four times in five, though small ones can be far off."}, "notes": ["The gradients are for atoms at rest. Vzz is the tensor's principal value of largest size. A coupling is the size of eQVzz/h, for the isotope's tabulated quadrupole moment Q (Stone, IAEA, INDC(NDS)-0833, 2021). A site's number counts its element's sites in the structure's order.", "The gradient at Ni is less sure than the known error says. In our repeats of gradients over 0.3 × 10²¹ V/m² that passed our other checks, our DFT code's and VASP's sizes differed by over a quarter at 17 of 48 sites of Ni and 12 of 44 of Ir, against 4% of all others."], "caution": "Some of these results are doubtful; see the notes after them.", "values": {"sites": {"Ni": {"Vzz_1e21_V_per_m2": -2.89, "asymmetry": 0.75, "isotope": "61Ni", "quadrupole_coupling_size_MHz": 11.3, "highest_NQR_line_MHz": 6.18}, "Nb": {"Vzz_1e21_V_per_m2": 8.56, "asymmetry": 0.71, "Vzz_axis": "at 51° to its shortest bond (to S)", "isotope": "93Nb", "quadrupole_coupling_size_MHz": 66.3, "highest_NQR_line_MHz": 10.6}, "S1": {"Vzz_1e21_V_per_m2": 4.76, "asymmetry": 0.23, "isotope": "33S", "quadrupole_coupling_size_MHz": 7.99, "highest_NQR_line_MHz": 4.03}, "S2": {"Vzz_1e21_V_per_m2": 6.3, "asymmetry": 0.58, "isotope": "33S", "quadrupole_coupling_size_MHz": 10.6, "highest_NQR_line_MHz": 5.58}}}, "structure": {"cell": {"a": 7.308, "b": 5.907, "c": 7.641, "beta": 122.61}, "sites": [["Ni", "4e", 0.1499, 0.1372, 0.0787], ["Nb", "4e", 0.0341, 0.5241, 0.2084], ["S", "4e", 0.2007, 0.7464, 0.5687], ["S", "4e", 0.3156, 0.2365, 0.416]], "relaxed_in": "r²SCAN+rVV10", "starting_structure": "a calculated one from the Alexandria database"}, "ground_state": {"method": "r²SCAN+rVV10", "program": "our DFT code", "energy_above_hull_meV_per_atom": 167, "magnetic_order": "none"}, "notes_on_the_results": {"notes": ["By Löwdin's projections, Nb's d orbitals hold 4.22 electrons, and dxy + dx²−y² − (dxz + dyz)/2 − dz² is +0.15, with z along the axis of Vzz. These counts move charge from anions to cations, so they compare only between sites with like neighbours, and to about 0.03 electron. A positive imbalance makes Vzz more positive, but uneven p orbitals, which aren't counted, often outweigh it.", "At Ni, S1 and S2, a coarser mesh of k-points may change the gradient by up to a quarter, or by 0.04 × 10²¹ V/m² where it is small.", "The remaining notes are on the crystal's structure and ground state.", "The ground state's bands, in r²SCAN+rVV10, touch or overlap only slightly, and that functional can close a real gap."]}, "run_times": {"this_property": ["Our DFT code, r²SCAN+rVV10 single point with electric field gradients, 2 runs (16 atoms): 26 s (320 k-points) and 28 s (756 k-points) on 16 vCPUs (Intel Xeon).", "Our DFT code, r²SCAN+rVV10 single point (16 atoms, 320 k-points): 37 s on 16 vCPUs (Intel Xeon).", "Together these used 24 vCPU-minutes."]}}